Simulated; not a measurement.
{"formula": "Ni2CuB2", "space_group": "P4/mbm", "property": "optical response and colour of a metal", "method": {"name": "r²SCAN", "program": "dft", "known_error": "In our tests on 21 metals, its reflectance near 633 nm missed the measured one by 4 percentage points in the median, but by 19 to 28 in copper, TiN and AuAl₂, and in an earlier test by 38 in VN."}, "notes": ["The spectrum is that of independent particles, without local fields or spin–orbit coupling. The free electrons' damping isn't calculated, but taken as 0.1 eV. The transitions between bands are smeared by 0.1 eV, and their lifetimes, which would smooth peaks and dips, are left out.", "A reflectance is a flat surface's at normal incidence, and the colour is that of its mirror reflection in daylight. They and ε are means over polarisations. The film is free-standing and has that mean ε, and the sunlight is AM1.5G. The sphere is far smaller than the wavelength, and a value for a range is a mean over photon energy. The dip is the lowest clear local minimum from 390 to 750 nm, and its place is only rough.", "r²SCAN puts the filled d bands of Cu too high, so any transitions from them begin too low, in a true metal by some tenths of an eV.", "The lowest plasmon is taken as the first energy at which ε₁ rises through zero with an ε₂ under 2, or under 5 if that zero is sharp. The strongest peak of energy loss can lie far higher. Over 8 eV ε₁ often grazes zero, so the plasmon can be many eV wide, and another zero could have counted. Its energy hasn't been tested against measurement."], "structure": {"cell": {"a": 5.565, "c": 2.733}, "sites": [["Ni", "4g", 0.1648, 0.6648, 0], ["Cu", "2b", 0, 0, 0.5], ["B", "4h", 0.3813, 0.8813, 0.5]], "relaxed_in": "r²SCAN", "starting_structure": "a calculated one from the Alexandria database"}, "values": {"unscreened_plasma_energy_of_free_electrons_eV": 4.89, "least_unscreened_plasma_energy_over_polarisations_eV": 4.22, "polarisation_of_plasmon_and_onset": "along c", "lowest_plasmon_eV": 15.34, "interband_onset_eV": null, "reflectance_percent": {"450 nm": 49, "550 nm": 46, "633 nm": 48, "650 nm": 49}, "permittivity_at_633_nm": {"ε1": 0.72, "ε2": 14}, "dip_in_reflectance": {"wavelength_nm": 570, "reflectance_percent": 45}, "interband_ε2": {"0.5 eV": 45, "0.75 eV": 41, "1 eV": 25, "1.25 eV": 21, "1.5 eV": 15, "2 eV": 14, "3 eV": 9.2, "5 eV": 6.4}, "colour_CIELAB": {"L*": 74, "a*": -1, "b*": -1, "C*": 1}, "sunlight_absorbed_by_an_opaque_piece_percent": 43, "daylight_through_a_10_nm_film_percent": 29, "width_of_hyperbolic_range_eV": 0.0, "absorption_of_a_small_sphere_in_water_um2_per_um3": {"400 to 700 nm": 19, "700 to 1350 nm": 6.7}, "mean_interband_ε2_from_800_to_2500_nm": 29}, "ground_state": {"method": "r²SCAN", "program": "dft", "energy_above_hull_meV_per_atom": 64, "magnetic_order": "none"}, "notes_on_the_results": {"notes": ["The free electrons' plasma energy is 4.89 eV (4.2 across c and 6.0 along c). The plasmon is given for light polarised along c, where the crystal conducts best. That polarisation's ε₁ first rises through zero at 2.12 eV, but with an ε₂ of 9.2 that is too damped to count as a plasmon. The lowest zero that is sharp, or has little loss, is the plasmon at 15.34 eV.", "Up to 8 eV, the mean ε₂ of the transitions between bands has a local peak of 9.7 at 5.9 eV. For light polarised along c, the ε₂ of the transitions between bands is already over 1 at 0.3 eV, the lowest energy that is looked at, so no onset is given. A clear window, in which it stays under 1 just above the plasmon, is looked for only where the plasmon lies under 5 eV.", "At 633 nm, by axis, ε is 2.4 + 16i across c and −2.6 + 9.4i along c.", "Between 0.5 and 5 eV, a small sphere of it in water absorbs with its most prominent peak at 4.64 eV, where its cross-section for each volume is 48 μm² per μm³ and ε is 1.0 + 7.2i for the polarisation that absorbs most. The sphere's plasmon needs ε₁ near −3.5 and a small ε₂.", "From 2.40 eV to 3.06 eV, ε₁ is negative for one polarisation and positive for another, and that is the widest of several such stretches. But to count as hyperbolic it has to be larger in size than ε₂ in both, and no such range is 0.05 eV wide. Within that stretch it comes nearest at 2.90 eV, where ε is −2.7 + 11i across c and 2.3 + 8.9i along c."]}, "run_times": {"this_property": ["r²SCAN single point with independent-particle optics (10 atoms, 704 k-points, 176-point k-mesh for the optics, 113 bands, k·p interpolation between the k-points): 56 s on 4 vCPUs (AMD EPYC)."]}}